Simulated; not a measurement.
{"formula": "BaGd2Se4", "space_group": "Pnma", "property": "orbital make-up of the electronic states", "method": {"name": "r²SCAN+rVV10, with Löwdin's projections of the states", "program": "our DFT code", "known_error": "In our tests on 61 crystals, our DFT code and VASP agreed within 0.05 eV on a centre and 1 point on a share nine times in ten, but another choice of orbitals often changes a share by 10 to 60% of itself, and typically moves a centre by 0.1 eV, or by 0.3 for an early metal's d and 0.7 for a metal's p."}, "notes": ["Our DFT code projects the states on free atoms' orbitals, made orthogonal by Löwdin's method, and our own script averages over energy, so counts and shares are approximate.", "A shell's centre is the mean energy of the middle 80% of its filled states, over all its element's atoms, and its marks are the means around their 10% and 90% points. Its count includes its share of the bonds, so a formally empty shell has one too.", "r²SCAN puts Gd's filled 4f states about 3 eV too high, and its empty ones too low.", "Energies are from the valence-band top, and states are counted down to −12 eV, or −17 for Ba 5p, Gd 5d and Se 4p. A shell may have gaps between its marks, so its centre is a mean and needn't be a level. Weight in a distant band can pull a mark far out, and the centre too.", "The shares of the highest filled and the lowest empty state are means over any states that are degenerate with them. Those within 0.3 eV can differ, since a flatter band nearby can outweigh that state.", "The rest of the states lies in shells that aren't named, such as most elements' outer s, or in no orbital, as between the atoms. Most metals' empty p shells aren't projected on, so their neighbours' counts and shares take in part of that weight.", "The empty d shell of Ba is projected on for the shares, and not for the counts.", "The d shells of Ba and Gd are wide enough to take in part of the neighbours' states, so their weight in the filled states can be too high.", "These states are calculated without spin–orbit coupling, which would split Ba 5p, Gd 4f and Se 4p.", "The remaining notes are on the crystal's structure and ground state.", "The gap in r²SCAN+rVV10 is typically 20 to 30% too narrow, by our tests.", "r²SCAN+rVV10 can choose the wrong magnetic order, or give one to a crystal that really has none."], "caution": "The crystal's structure or ground state is in some doubt; see the notes after the results.", "values": {"filled_shells": {"Ba 5p": {"electrons_per_atom": 6.0, "centre_eV": -12.47, "lower_mark_eV": -13.0, "upper_mark_eV": -11.4}, "Gd 5d": {"electrons_per_atom": 1.8, "centre_eV": null, "lower_mark_eV": null, "upper_mark_eV": -1.1}, "Gd 4f": {"electrons_per_atom": 7.1, "centre_eV": -4.53, "lower_mark_eV": -4.6, "upper_mark_eV": -4.4}, "Se 4p": {"electrons_per_atom": 4.9, "centre_eV": -1.76, "lower_mark_eV": -3.0, "upper_mark_eV": -0.7}}, "shares_within_0.3_eV_of_the_valence_band_top_percent": {"Se 4p": 90, "Gd 4f": 4, "Gd 5d": 3, "Ba 5d": 1, "the rest": 2}, "shares_within_0.3_eV_of_the_conduction_band_bottom_percent": {"Gd 5d": 55, "Ba 5d": 29, "Se 4p": 5, "Gd 4f": 4, "the rest": 7}, "shares_of_the_highest_filled_state_percent": {"Se 4p": 92, "Gd 4f": 4, "Gd 5d": 2, "the rest": 2}, "shares_of_the_lowest_empty_state_percent": {"Gd 5d": 57, "Ba 5d": 31, "Se 4p": 4, "Gd 4f": 1, "the rest": 8}, "other_spins_edge_below_the_valence_band_top_eV": 0.03, "other_spins_edge_above_the_conduction_band_bottom_eV": 0.09, "top_and_bottom_have_opposite_spins": false}, "structure": {"cell": {"a": 12.75, "b": 4.224, "c": 15.203}, "sites": [["Ba", "4c", 0.2423, 0.25, 0.1632], ["Gd", "4c", 0.0682, 0.25, 0.3917], ["Gd", "4c", 0.0786, 0.25, 0.8993], ["Se", "4c", 0.0838, 0.25, 0.5786], ["Se", "4c", 0.2921, 0.25, 0.8326], ["Se", "4c", 0.3713, 0.25, 0.5245], ["Se", "4c", 0.4782, 0.25, 0.283]], "relaxed_in": "r²SCAN+rVV10", "starting_structure": "a calculated one from the Materials Project"}, "ground_state": {"method": "r²SCAN+rVV10", "program": "our DFT code", "energy_above_hull_meV_per_atom": 0, "magnetic_order": "ferrimagnetic", "kind_of_order_is_decided_in_this_method": false}, "notes_on_the_results": {"notes": ["Part of Gd 5d lies far down, among the s bands, which pull its lower mark down to −11.3 eV, and can pull its centre too, which comes out at −2.99 eV, so neither is given as a value.", "The highest energy at which Ba 5p holds most of the states is −12.19 eV, with no empty range between that and the next filled states.", "The remaining notes are on the crystal's structure and ground state.", "The magnetic order is undecided, since the lowest states are too close to rank with confidence.", "The gap depends on the order: in r²SCAN+rVV10 and on the same k-points, another state, with opposed spins and no net moment, has a gap that is 0.09 eV wider."]}, "run_times": {"this_property": ["Our DFT code, r²SCAN+rVV10 single point with density of states, 2 runs (28 atoms, 54 k-points, 260-point k-mesh for the density of states, spin-polarised): 24 to 25 min each on 16 vCPUs (AMD EPYC).", "Of these, the runs added for the analysis of the shells (methods run: r²SCAN+rVV10) used 6.8 vCPU-hours.", "Of these, the runs added for the analysis of the band edges (methods run: r²SCAN+rVV10) used 6.3 vCPU-hours.", "A calculation may also rest on runs that weren't added for it."]}}